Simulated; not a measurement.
{"reaction": "TiF(OH)3 → TiF(OH)2 + OH", "what": "Loss of OH from fluorotrihydroxotitanium as a radical, in the gas", "ligands": {"OH": "hydroxo"}, "about": "Each species is calculated as one uncharged molecule in vacuum, in its lowest form found, whatever its form in a real solid, liquid or vapour. Molecules are chosen to fill series, and some have never been made.", "series": ["Loss of OH from MF(OH)3 as a radical, in the gas", "Loss of X from TiFX3 as a radical, in the gas", "Loss of OH from Ti(OH)3Z as a radical, in the gas", "Loss of OH from Ti(OH)ₙF₄₋ₙ as a radical, in the gas"], "method": {"program": "The DFT code, in Gaussian basis sets, with all electrons and scalar relativity (X2C).", "structures": "Shapes, conformers and spins were searched with the learned potential OrbMol-v2. The lowest few of each spin were then relaxed in PBE0-D3(BJ), which also gave the harmonic vibrations. That used x2c-TZVPPall on C and H, and the energies' basis on other atoms.", "energies": "Single points on those structures, each with a search for lower electronic states, in x2c-TZVPPall (quadruple zeta from K on) with added diffuse functions, and with no counterpoise correction. Open shells are unrestricted, and so is a singlet where that lowers it. Each species has the spin that is lowest in ωB97M-V, which is the main method. ωB97M(2) is a double hybrid. Its second-order term can fail badly for a partly filled d shell, above all in the first row.", "CCSD(T)": "On restricted Hartree–Fock orbitals, in x2c-TZVPPall, plus MP2's change on going to x2c-QZVPPall with added diffuse functions. Hf to Hg instead have cc-pwCVTZ-PP and cc-pwCVQZ-PP, with core potentials. The valence is correlated, with any shells just under it, and the rest is frozen. It isn't extrapolated to a complete basis.", "thermal_terms": "An ideal gas at 1 bar, of rigid rotors with PBE0-D3(BJ)'s unscaled harmonic vibrations. The entropy of modes under about 100 cm⁻¹ is damped by Grimme's formula. Only one conformer counts, so entropies and free energies of floppy molecules are rough. All the methods share these terms, and the spin–orbit shift.", "charges_and_bond_orders": "Intrinsic charges and spin populations come from the DFT code's own form of intrinsic atomic orbitals, and bond orders are Wiberg–Mayer indices in similar orbitals.", "spin_orbit_coupling": "Only degenerate radicals' first-order lowering is counted, from their PBE0 orbitals, or for a free atom from the DFT code's built-in PBE atom."}, "check_against_measurements": "This reaction counts as unchecked, as the check had too few cases like it. On 30 measured transition metals' bond enthalpies (nearly all to F, Cl or methyl, and none of them to Zr or Hf), ωB97M-V is off by a mean of 18 kJ/mol (4.8%), and passes the marks that were set beforehand.", "check_of_the_search": "Of 139 random reactions that were searched again, with 2.5 times the effort and other random starts, 0 of 263 species and 2 of 32 saddles came out over 4 kJ/mol lower. The largest fall in a barrier was 41 kJ/mol (13%). The reaction enthalpies moved by a mean of 0.1 kJ/mol (0.04%). That leaves out 1 whose repeat hadn't ended.", "products_less_reactants": {"enthalpy_at_298_K_kJ_per_mol": {"ωB97M-V": 427.2, "PBE0-D3(BJ)": 430.0, "r²SCAN-D4": 458.4, "ωB97M(2)": 440.8, "CCSD(T)": 441.9}, "agreement": "The 5 values agree on its sign. They span 31 kJ/mol, or 7% of ωB97M-V's.", "its_parts_kJ_per_mol": {"ωB97M-V electronic energy": 436.9, "spin–orbit shift": -0.8, "PBE0-D3(BJ) zero-point energy": -14.5, "heating to 298 K": 5.7}, "PBE0-D3(BJ)_entropy_at_298_K_J_per_mol_K": 164, "ωB97M-V_Gibbs_energy_at_1_bar_kJ_per_mol": {"298 K": 378, "500 K": 346, "700 K": 315}, "D3(BJ)_dispersion's_part_of_PBE0's_value_kJ_per_mol": 4.1}, "the_broken_bond_in_PBE0-D3(BJ)": {"ligand": "OH", "distances_Å": {"Ti–O": 1.79}, "bond_order": 1.02, "relaxed_force_constant_N_per_m": 375, "ligand's_intrinsic_charge_e": -0.38, "ligand's_Bader_charge_e": -0.57, "electronic_energy_to_part_the_unrelaxed_fragments_kJ_per_mol": 485, "their_relaxation_afterwards_kJ_per_mol": {"the rest": -45, "the ligand": -1}}, "ceilings_on_the_rate": {"method": "A rough ceiling, as no path was searched: the equilibrium constant, times the rate at which the two products would rejoin if every collision of hard spheres 5 Å across did so, and at most kT/h. A barrier to rejoining, a change of spin or the need to line up makes the real rate lower, perhaps by powers of ten. It's the forward rate alone, in the high-pressure limit, so a small molecule at a reactor's pressure can be far slower, and a surface far faster. The rates aren't checked against measurements, and an error of 10 kJ/mol changes one 8-fold at 300 °C. The methods share their entropies, whose error can be tenfold too, and isn't in the spread.", "200 °C": {"log10_of_the_rate_per_s": {"ωB97M-V": -28.7, "PBE0-D3(BJ)": -29.0, "r²SCAN-D4": -32.1, "ωB97M(2)": -30.2, "CCSD(T)": -30.3}, "spread_across_methods_in_powers_of_ten": 3.4, "in_ωB97M-V": {"set_by": "the products' parting", "ΔH_kJ_per_mol": 427, "log10_of_the_prefactor_of_exp(−ΔH/RT)_per_s": 18.5}}, "300 °C": {"log10_of_the_rate_per_s": {"ωB97M-V": -20.5, "PBE0-D3(BJ)": -20.8, "r²SCAN-D4": -23.4, "ωB97M(2)": -21.8, "CCSD(T)": -21.9}, "spread_across_methods_in_powers_of_ten": 2.8, "in_ωB97M-V": {"set_by": "the products' parting", "ΔH_kJ_per_mol": 426, "log10_of_the_prefactor_of_exp(−ΔH/RT)_per_s": 18.3}}, "400 °C": {"log10_of_the_rate_per_s": {"ωB97M-V": -14.8, "PBE0-D3(BJ)": -15.0, "r²SCAN-D4": -17.2, "ωB97M(2)": -15.9, "CCSD(T)": -16.0}, "spread_across_methods_in_powers_of_ten": 2.4, "in_ωB97M-V": {"set_by": "the products' parting", "ΔH_kJ_per_mol": 425, "log10_of_the_prefactor_of_exp(−ΔH/RT)_per_s": 18.2}}}, "species": [{"species": "TiF(OH)3", "name": "fluorotrihydroxotitanium", "formula": "H3FO3Ti", "spin": "singlet", "starts_relaxed": {"by the learned potential": 32, "by DFT, until clearly higher": 4}, "in_PBE0-D3(BJ)": {"bonds_to_the_centre": [{"ligand": "F", "count": 1, "distances_Å": {"Ti–F": 1.77}, "bond_order": 0.81, "relaxed_force_constant_N_per_m": 413, "ligand's_intrinsic_charge_e": -0.5}, {"ligand": "OH", "count": 3, "distances_Å": {"Ti–O": 1.79}, "bond_order": 1.02, "relaxed_force_constant_N_per_m": 375, "ligand's_intrinsic_charge_e": -0.38}], "angles_degrees": {"F–Ti–O": [109], "O–Ti–O": [110]}, "centre's_charge_e": {"intrinsic": 1.63, "Bader": 2.39}, "dipole_moment_D": 3.5, "highest_filled_level_eV": -9.6, "orbital_gap_eV": 8.08, "zero_point_energy_kJ_per_mol": 107.5, "entropy_at_298_K_J_per_mol_K": 358, "strongest_harmonic_infrared_bands_[cm⁻¹,km/mol]": [[248, 94], [289, 161], [454, 444], [787, 746], [3945, 578]], "atoms_Å": "Ti 0.000 0.000 0.000; F 0.582 -0.374 1.629; O -1.768 0.269 0.054; H -2.495 -0.181 -0.376; O 0.814 1.478 -0.598; H 0.471 2.330 -0.864; O 0.370 -1.370 -1.092; H 0.897 -1.418 -1.888"}}, {"species": "TiF(OH)2", "name": "fluorodihydroxotitanium", "formula": "H2FO2Ti", "spin": "doublet", "⟨S²⟩_in_ωB97M-V": 0.752, "starts_relaxed": {"by the learned potential": 32, "by DFT, until clearly higher": 5}, "in_PBE0-D3(BJ)": {"bonds_to_the_centre": [{"ligand": "F", "count": 1, "distances_Å": {"Ti–F": 1.787}, "bond_order": 0.78, "relaxed_force_constant_N_per_m": 384, "ligand's_intrinsic_charge_e": -0.54}, {"ligand": "OH", "count": 1, "distances_Å": {"Ti–O": 1.796}, "bond_order": 1.0, "relaxed_force_constant_N_per_m": 314, "ligand's_intrinsic_charge_e": -0.43}, {"ligand": "OH", "count": 1, "distances_Å": {"Ti–O": 1.784}, "bond_order": 1.0, "relaxed_force_constant_N_per_m": 358, "ligand's_intrinsic_charge_e": -0.43}], "angles_degrees": {"F–Ti–O": [118, 121], "O–Ti–O": [121]}, "centre's_charge_e": {"intrinsic": 1.4, "Bader": 1.99}, "centre's_intrinsic_spin_population": 1.05, "dipole_moment_D": 2.89, "highest_filled_level_eV": -6.09, "orbital_gap_eV": 4.64, "zero_point_energy_kJ_per_mol": 70.5, "entropy_at_298_K_J_per_mol_K": 339, "strongest_harmonic_infrared_bands_[cm⁻¹,km/mol]": [[361, 191], [774, 247], [801, 296], [3989, 211], [4011, 222]], "atoms_Å": "Ti 0.000 0.000 0.000; F -1.358 1.137 0.238; O 0.548 -0.974 1.406; H 1.141 -1.627 1.767; O 0.795 -0.165 -1.589; H 1.114 -0.145 -2.484"}}, {"species": "OH", "name": "hydroxyl radical", "formula": "HO", "smiles": "[OH]", "spin": "doublet", "⟨S²⟩_in_ωB97M-V": 0.753}], "run_times": ["search over shapes, conformers and spins, with the learned potential OrbMol-v2, 3 runs (2 to 8 atoms): 14 to 47 s each on 4 vCPUs (AMD EPYC, Intel Xeon).", "PBE0-D3(BJ) relaxations and vibrations, in the DFT code, 3 runs (2 to 8 atoms): 5 to 410 s each on 4 vCPUs (AMD EPYC).", "single points in four functionals, with PBE0's charges and bond orders, in the DFT code, 3 runs (2 to 8 atoms): 8 to 93 s each on 4 vCPUs (AMD EPYC).", "CCSD(T) in a triple-zeta basis, and MP2 in a quadruple-zeta one, in the DFT code, 2 runs (6 to 8 atoms): 54 to 114 s each on 8 vCPUs (AMD EPYC).", "CCSD(T) in a triple-zeta basis, and MP2 in a quadruple-zeta one, in the DFT code (2 atoms): 3 s on 4 vCPUs (AMD EPYC).", "PBE0-D3(BJ) single points of the two unrelaxed fragments, in the DFT code (6 atoms): 10 s on 4 vCPUs (AMD EPYC)."]}